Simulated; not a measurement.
{"material": "Sn(100) on MoN(0001) (δ-MoN structure)", "family": "metal films on conducting carbides and nitrides", "design": {"metal": "Sn(100)", "substrate": "MoN(0001)"}, "interface": "Sn(100) on MoN(0001) (δ-MoN structure)", "metal_structure": "β-tin", "model": "A clean film on a clean face, at 0 K. It is strained to a common cell with at least six of its atoms to a layer, and never to a smaller one or a multiple of that, even where the two lattices match, so it usually meets the face at many different sites. The work of adhesion is the work to part them, or twice the metal's surface energy if that is less. The contact angle follows from it by the Young–Dupré equation.", "method": "r²SCAN+rVV10 with PAW at 450 eV, in the DFT code. The learned potential PET-MAD searched for the face's reconstruction and the film's placing, and DFT relaxed the lowest that it found, with the ceramic's lower half held and the film's outer layers rigid. There is no dipole correction. Each material's crystal and surface energy, and an insulator's band edges, were calculated once beforehand, and aren't among this design's timed runs.", "check_against_measurements": {"summary": "The work of adhesion was compared with published wetting, mostly read at second hand (Samsonov 1980, Xiao 1996, Nicholas 1998, Frage 2002, and others). Nearly all is of liquid drops, whose works were divided by 0.78, the median ratio of the liquids' measured tensions to the calculated surface energies. Only six pairs on these crystals were scored, too few for a verdict. Changes between Ag, Cu, Co and Ni on TiN were 0.89 J/m² off, against 1.68 for predicting none. The one change of substrate was 2.7 J/m² off, against a single doubtful angle for Co on ZrN, so the least change is supported only for a change of metal. On TiN and TiC, Ag, Cu, Co and Sn came out 0.5 to 1.2 J/m² too high. Pairs that reacted in the laboratory or were disputed were left out, though some are allowed here, such as Co on TiC. The angle was not scored, and the height is unchecked. Those six are all on the rock salt structure. Two that were found later, Cu on Mo₂C and Ag on Ti₂SnC, were missed by 0.1 and 0.2 J/m². The second was calculated to wet fully, so its value is just twice silver's surface energy. The other structures are unchecked, as are films of Sb, Bi and compounds.", "properties": {"work of adhesion": {"bar": "missed, with an error in a change of 1.30 J/m² where at most 0.45 was allowed, on 4 independent changes where 8 were needed", "least_change_taken_as_resolved": "1.5 J/m²"}}}, "caution": "Some of these results are doubtful; see the notes after them.", "work_of_adhesion_J_per_m2": 1.19, "work_to_part_J_per_m2": 1.53, "work_to_part_before_sides_relax_J_per_m2": 2.14, "work_to_part_by_PET_MAD_J_per_m2": 1.3, "given_back_as_sides_relax_J_per_m2": {"film": 0.45, "ceramic": 0.16}, "contact_angle_degrees": 0, "metal_surface_energy_J_per_m2": 0.59, "ceramic_surface_energy_mean_of_both_faces_J_per_m2": 2.77, "first_layer_above_highest_ceramic_atom_angstrom": 1.66, "first_layer_to_nearest_ceramic_atom": {"Sn–N": {"least_angstrom": 2.26, "mean_angstrom": 2.63, "film_atoms": 6, "film_atoms_near_the_least": 3, "near_means_within_angstrom": 0.35}, "Sn–Mo": {"least_angstrom": 2.93, "mean_angstrom": 3.24, "film_atoms": 6, "film_atoms_near_the_least": 4, "near_means_within_angstrom": 0.35}}, "in_the_top_angstrom_of_a_cell_of_the_bare_face": "2 N", "area_angstrom2": 56.7, "film_principal_strains": [0.0474, -0.0245], "angle_as_laid_between_film_shortest_in_plane_bond_and_face_shortest_repeat_degrees": 16.1, "k_mesh": [5, 3, 1], "crystals": ["MoN is indexed in P63mc, with a = 5.723 Å, c = 5.630 Å, as DFT relaxed it. It started from the Crystallography Open Database's entry 1532798, which PET-MAD relaxed first."], "structure_relaxed_by_PET_MAD": {"cell_angstrom": [[5.723, 0.0, 0.0], [0.0, 9.913, 0.0], [0.0, 0.0, 32.485]], "elements": ["N", "N", "N", "N", "N", "N", "Mo", "Mo", "Mo", "Mo", "Mo", "Mo", "Mo", "Mo", "N", "N", "N", "N", "N", "N", "N", "N", "Mo", "Mo", "Mo", "Mo", "Mo", "Mo", "Mo", "Mo", "N", "N", "N", "N", "N", "N", "N", "N", "Mo", "Mo", "Mo", "Mo", "Mo", "Mo", "Mo", "Mo", "N", "N", "N", "N", "N", "N", "N", "N", "Mo", "Mo", "Mo", "Mo", "Mo", "Mo", "Mo", "Mo", "N", "N", "Sn", "Sn", "Sn", "Sn", "Sn", "Sn", "Sn", "Sn", "Sn", "Sn", "Sn", "Sn", "Sn", "Sn", "Sn", "Sn", "Sn", "Sn", "Sn", "Sn", "Sn", "Sn", "Sn", "Sn"], "positions_angstrom": [[2.853, 3.297, 5.509], [5.714, 8.253, 5.509], [1.432, 0.835, 5.507], [4.294, 5.792, 5.507], [1.422, 5.79, 5.5], [4.284, 0.833, 5.5], [5.722, 9.913, 6.669], [2.86, 4.956, 6.669], [4.248, 2.454, 6.607], [1.387, 7.411, 6.607], [1.474, 2.451, 6.612], [4.335, 7.408, 6.612], [2.859, 0.045, 6.61], [5.72, 5.002, 6.61], [0.003, 3.298, 7.914], [2.865, 8.255, 7.914], [1.44, 0.82, 8.093], [4.302, 5.777, 8.093], [4.271, 0.84, 8.061], [1.409, 5.797, 8.061], [2.863, 3.303, 8.106], [0.001, 8.26, 8.106], [5.654, 0.058, 9.484], [2.792, 5.015, 9.484], [1.321, 2.517, 9.449], [4.182, 7.473, 9.449], [0.048, 4.83, 9.457], [2.91, 9.787, 9.457], [4.413, 2.506, 9.453], [1.551, 7.462, 9.453], [2.862, 1.652, 10.747], [-0.0, 6.609, 10.747], [4.292, 4.131, 10.925], [1.43, 9.088, 10.925], [0.0, 1.651, 10.925], [2.862, 6.608, 10.925], [1.432, 4.131, 10.925], [4.293, 9.088, 10.925], [0.041, 9.826, 12.327], [2.908, 4.881, 12.328], [4.188, 2.462, 12.267], [1.326, 7.419, 12.286], [1.53, 2.464, 12.294], [4.381, 7.415, 12.305], [2.808, 0.121, 12.263], [5.668, 5.086, 12.273], [5.723, 3.325, 13.649], [2.847, 8.274, 13.687], [1.401, 0.84, 13.735], [4.264, 5.804, 13.757], [4.307, 0.82, 13.668], [1.44, 5.784, 13.688], [2.842, 3.296, 16.188], [5.707, 8.32, 16.217], [5.7, 0.061, 15.09], [2.837, 4.984, 15.101], [1.399, 2.503, 15.044], [4.272, 7.482, 15.078], [-0.001, 4.962, 15.083], [2.856, 0.031, 15.07], [4.271, 2.505, 14.976], [1.401, 7.457, 15.048], [4.256, 0.886, 16.276], [1.379, 5.806, 16.29], [2.743, 1.653, 17.766], [4.398, 5.807, 17.538], [2.684, 8.434, 17.506], [-0.059, 3.047, 17.545], [1.626, 5.511, 18.512], [-0.175, 8.555, 18.47], [0.726, 0.259, 21.113], [0.716, 3.455, 21.106], [0.654, 6.855, 21.157], [3.59, 1.343, 21.106], [3.623, 4.621, 21.134], [3.492, 7.965, 21.154], [3.556, 1.989, 24.052], [3.556, 5.294, 24.052], [3.556, 8.598, 24.052], [0.694, 2.815, 24.052], [0.694, 6.12, 24.052], [0.694, 9.424, 24.052], [0.694, 0.337, 26.985], [0.694, 3.641, 26.985], [0.694, 6.946, 26.985], [3.556, 1.163, 26.985], [3.556, 4.467, 26.985], [3.556, 7.772, 26.985]]}, "structure_relaxed_by_DFT": {"cell_angstrom": [[5.723, 0.0, 0.0], [0.0, 9.913, 0.0], [0.0, 0.0, 32.485]], "elements": ["N", "N", "N", "N", "N", "N", "Mo", "Mo", "Mo", "Mo", "Mo", "Mo", "Mo", "Mo", "N", "N", "N", "N", "N", "N", "N", "N", "Mo", "Mo", "Mo", "Mo", "Mo", "Mo", "Mo", "Mo", "N", "N", "N", "N", "N", "N", "N", "N", "Mo", "Mo", "Mo", "Mo", "Mo", "Mo", "Mo", "Mo", "N", "N", "N", "N", "N", "N", "N", "N", "Mo", "Mo", "Mo", "Mo", "Mo", "Mo", "Mo", "Mo", "N", "N", "Sn", "Sn", "Sn", "Sn", "Sn", "Sn", "Sn", "Sn", "Sn", "Sn", "Sn", "Sn", "Sn", "Sn", "Sn", "Sn", "Sn", "Sn", "Sn", "Sn", "Sn", "Sn", "Sn", "Sn"], "positions_angstrom": [[2.853, 3.297, 5.509], [5.714, 8.253, 5.509], [1.432, 0.835, 5.507], [4.294, 5.792, 5.507], [1.422, 5.79, 5.5], [4.284, 0.833, 5.5], [5.722, 9.913, 6.669], [2.86, 4.956, 6.669], [4.248, 2.454, 6.607], [1.387, 7.411, 6.607], [1.474, 2.451, 6.612], [4.335, 7.408, 6.612], [2.859, 0.045, 6.61], [5.72, 5.002, 6.61], [0.003, 3.298, 7.914], [2.865, 8.255, 7.914], [1.44, 0.82, 8.093], [4.302, 5.777, 8.093], [4.271, 0.84, 8.061], [1.409, 5.797, 8.061], [2.863, 3.303, 8.106], [0.001, 8.26, 8.106], [5.654, 0.058, 9.484], [2.792, 5.015, 9.484], [1.321, 2.517, 9.449], [4.182, 7.473, 9.449], [0.048, 4.83, 9.457], [2.91, 9.787, 9.457], [4.413, 2.506, 9.453], [1.551, 7.462, 9.453], [2.862, 1.652, 10.747], [0.0, 6.609, 10.747], [4.292, 4.131, 10.925], [1.43, 9.088, 10.925], [0.0, 1.651, 10.925], [2.862, 6.608, 10.925], [1.432, 4.131, 10.925], [4.293, 9.088, 10.925], [0.027, 9.886, 12.273], [2.89, 4.94, 12.281], [4.214, 2.413, 12.242], [1.367, 7.368, 12.265], [1.483, 2.431, 12.262], [4.334, 7.385, 12.273], [2.839, 0.121, 12.289], [5.712, 5.093, 12.29], [5.735, 3.336, 13.662], [2.856, 8.293, 13.715], [1.402, 0.856, 13.766], [4.278, 5.819, 13.789], [4.304, 0.827, 13.698], [1.445, 5.81, 13.713], [2.873, 3.321, 16.154], [5.764, 8.366, 16.182], [5.701, 0.096, 15.087], [2.845, 5.007, 15.098], [1.426, 2.536, 15.039], [4.326, 7.522, 15.06], [0.027, 4.97, 15.07], [2.879, 0.056, 15.081], [4.274, 2.524, 14.951], [1.409, 7.463, 15.055], [4.298, 0.944, 16.263], [1.398, 5.814, 16.273], [2.807, 1.666, 17.797], [4.397, 5.777, 17.543], [2.761, 8.416, 17.59], [0.005, 3.018, 17.611], [1.616, 5.619, 18.535], [-0.135, 8.612, 18.501], [0.705, 0.26, 21.05], [0.738, 3.432, 21.004], [0.553, 6.82, 21.134], [3.572, 1.327, 21.072], [3.637, 4.6, 21.088], [3.401, 7.942, 21.112], [3.544, 1.988, 24.019], [3.544, 5.293, 24.019], [3.544, 8.597, 24.019], [0.683, 2.814, 24.019], [0.683, 6.119, 24.019], [0.683, 9.423, 24.019], [0.683, 0.336, 26.952], [0.683, 3.64, 26.952], [0.683, 6.945, 26.952], [3.545, 1.162, 26.952], [3.545, 4.466, 26.952], [3.545, 7.771, 26.952]]}, "work_of_adhesion_is_capped": "The calculated work to part is larger than the metal's own work of cohesion, so the work of adhesion is the latter. The work to part is the interface's, and a margin of under about 0.1 J/m² doesn't settle which would break first.", "notes_on_the_results": {"warnings": ["The first layer's atoms have moved sideways against one another by 0.9 Å in rms, so that layer has turned or rearranged under the rest of the film, and the results are for that structure. In PET-MAD this placing takes 1.30 J/m² to part, against a median of 1.26 for all 16."]}, "run_times": ["search of a film's placings with PET-MAD (88 atoms): 56 s on 16 vCPUs (AMD EPYC).", "r²SCAN+rVV10 relaxation of a slab, 5 runs (24 to 88 atoms): 51 to 339 s each on 16 vCPUs (AMD EPYC, Intel Xeon)."]}